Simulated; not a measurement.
{"formula": "CaLaPTe", "space_group": "R3m", "property": "spin–orbit splittings at the band edges", "method": {"name": "r²SCAN with spin–orbit coupling", "program": "dft", "known_error": "In our tests on 11 semiconductors with no atom heavier than tellurium, r²SCAN's split-off energies were typically 5% under the measured ones (in Carrier and Wei, arXiv:cond-mat/0403409), while its gaps are usually too narrow, and its spin splittings have had only one test against measurement (Sakano et al., arXiv:1205.3005)."}, "notes": ["The bands, and so the gap, were made self-consistent with spin–orbit coupling, with no atom moved.", "Coordinates of k are in the reciprocal axes of the conventional cell.", "The remaining notes are on the crystal's structure and ground state.", "Without spin–orbit coupling, a narrow gap in r²SCAN+rVV10 of a compound of Sb, Te, Hg or Tl can be too wide as well as too narrow.", "With spin–orbit coupling a gap in r²SCAN+rVV10 is usually too narrow, so it needn't be nearer the real one than the gap without."], "structure": {"cell": {"a": 4.367, "c": 21.616}, "sites": [["Ca", "3a", 0, 0, 0], ["La", "3a", 0, 0, 0.4789], ["P", "3a", 0, 0, 0.7426], ["Te", "3a", 0, 0, 0.2436]], "relaxed_in": "r²SCAN+rVV10", "starting_structure": "a calculated one from the Alexandria database"}, "values": {"r²SCAN_gap_without_the_coupling_eV": 1.12, "r²SCAN_gap_with_the_coupling_eV": 0.95, "valence_top_at": "Γ", "conduction_bottom_at": "zone-boundary point k = (0, 0.5, 1)", "valence_split_off_energy_eV": 0.44, "valence_spin_splitting_meV": 0, "valence_spin_splitting_coefficient_α_eV_Å": "under 0.05", "conduction_spin_splitting_meV": 0, "conduction_spin_splitting_coefficient_α_eV_Å": 0.15}, "ground_state": {"method": "r²SCAN+rVV10", "program": "dft", "energy_above_hull_meV_per_atom": 57, "magnetic_order": "none"}, "notes_on_the_results": {"notes": ["Without the coupling, the valence edge at Γ has three levels within 116 meV. With it, the second pair of levels there lies 104 meV lower than the first, and the third 503 meV lower. That fits one threefold level which the crystal field has split, with a split-off energy of 440 meV, though the levels' orbitals weren't examined.", "Without the coupling, the conduction edge isn't a threefold level that lies clear of the other bands, so it gets no split-off energy.", "Spins at the valence edge: the band's two branches lie within 1 meV of each other. Near Γ they have no splitting that is linear in k, or one with a coefficient under 0.05 eV Å.", "Spins at the conduction edge: the band's two branches lie within 1 meV of each other. Near the zone-boundary point k = (0, 0.5, 1) they part by 2αk, with a linear coefficient α of 0.15 eV Å along [1 0 0] and next to nothing across it. The spins keep mostly to one axis, roughly along [1 3 −1]. Their component along it makes up 98% of their squared length, with each direction of k weighted by its splitting squared. The points that are equivalent to it, or nearly, have other axes, and over them all the share is 53%. Rashba's pattern makes up 52% of the spins' squared length, with the same weights."]}, "run_times": {"this_property": ["r²SCAN single point, 2 runs (4 atoms): 5 s (108 k-points) and 7 s (392 k-points) on 4 vCPUs (AMD EPYC).", "r²SCAN single point with band energies, 2 runs (4 atoms, 108 k-points): 3 s (bands at 8 k-points) and 8 s (bands at 68 k-points) on 4 vCPUs (AMD EPYC).", "r²SCAN+SOC single point with band energies (4 atoms, 108 k-points, with a search for the band edges over many further k-points): 9 s on 16 vCPUs (AMD EPYC).", "Together these used 3.9 vCPU-minutes."]}}